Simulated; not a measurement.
{"formula": "Zn2MnS3", "space_group": "Cc", "property": "altermagnetism and spin splitting", "method": {"name": "r²SCAN", "program": "dft", "known_error": "Its classing of a given order agreed with a second analysis for all 137 antiferromagnets in our tests, so it is as sure as the calculated order and structure."}, "notes": ["The remaining notes are on the crystal's structure and ground state.", "r²SCAN can choose the wrong magnetic order, or give one to a crystal that really has none."], "caution": "The crystal's structure or ground state is in some doubt; see the notes after the results.", "structure": {"cell": {"a": 6.68, "b": 11.579, "c": 6.645, "beta": 109.29}, "sites": [["Zn", "4a", 0.0001, 0.0836, -0.0002], ["Zn", "4a", 0, 0.2475, 0.5], ["Mn", "4a", 0.501, 0.083, 0.4997], ["S", "4a", 0.1185, 0.0822, 0.3723], ["S", "4a", 0.1286, 0.2463, 0.8732], ["S", "4a", 0.1298, 0.412, 0.3804]], "relaxed_in": "r²SCAN", "starting_structure": "a calculated one from the Alexandria database"}, "values": {"is_altermagnet": false, "largest_spin_moment_within_a_sphere_μB": 4.15, "best_other_order_less_best_altermagnet_meV_per_magnetic_atom": -2.1}, "ground_state": {"method": "r²SCAN", "program": "dft", "energy_above_hull_meV_per_atom": 13, "magnetic_order": "antiferromagnetic"}, "notes_on_the_results": {"notes": ["In the calculated order, spins are opposed in all of the Mn–Mn pairs at 3.84 Å and in half at 5.46 Å. The real crystal's pattern can be another.", "It isn't an altermagnet, since a translation takes one spin's atoms to the other's, which makes the two spins' bands the same at every k-point. Of the orders that were searched, the best altermagnet lies 2.1 meV per Mn higher. That compares the best order of each sort on the structure and k-points of the search's rougher runs, and so leaves out what each gains by relaxing.", "The remaining notes are on the crystal's structure and ground state.", "Without a U, the gap in r²SCAN of a compound with moments on an open d shell can be several times too narrow."]}}